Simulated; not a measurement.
{"property": "core-level binding energies and their shifts (XPS)", "surface": "bare Mo(110)", "species": "HfCp2Cl2 (dichlorobis(cyclopentadienyl)hafnium), adsorbed whole. Its Hf is bonded to 2 Mo of the surface; 2 of its Cl are each bonded to 3 Mo of the surface.", "structure_from": "r²SCAN+rVV10 in our DFT code relaxed it, after a search with a learned potential. It's the lowest structure found in which the adsorbate stays whole, but the search also met a lower product of a reaction. In that functional it lies at -2.44 eV from the clean slab and the free adsorbate.", "series": ["Core levels after adsorption of compounds of Hf on bare Mo(110), changing the ligands", "Core levels after adsorption of HfCp2Cl2 on the close-packed faces of bare metals, changing the metal", "Core levels after adsorption of HfCp2Cl2 on the metals, nitrides and oxides that meet in selective deposition, changing the surface"], "slab": "The slab was cut from the bulk crystal, with 4 atomic layers. The lowest 2 are held at the bulk's places. Here its cell has 64 Mo, Hf, 10 C, 10 H and 2 Cl in all, on 1.12 nm², which makes 0.89 of the added species per nm².", "definition": "A binding energy is the energy that takes one electron out of that atom's core shell, with the other electrons relaxed and the nuclei held, as in the main line of an X-ray photoelectron spectrum (XPS). It counts from the Fermi level. For a shift from a gas, the clean face's work function is added. A shift is this line less the other, so that a positive one is a higher binding energy. Its initial-state part is the change in the depth of the shell's Kohn–Sham level without a hole, and its final-state part is the rest, which is negative where the hole is better screened. Satellites, multiplets and vibrations are left out.", "method": "Plane-wave PAW DFT in VASP 6.6.1, in r²SCAN, RPBE and PBEsol, all on that one structure, with a cutoff of 450 eV, real-space projectors, Gaussian smearing of 0.15 eV, a Γ-centred 3×3 mesh, and the Coulomb kernel cut off across the vacuum. The PAW files are Mo_sv, Hf_sv_GW, C, H and Cl_GW. Each energy is the difference of two self-consistent total energies, with and without the hole (ΔSCF). The hole is spherical and has no spin, and the rest of the core is frozen. The runs have no spin. The electron goes to the Fermi level. Our own classical correction, for a charge and its mirror image with the calculated dipole, takes out the repulsion of the hole's periodic images. Charges are Bader's, from critic2, and count the hole's own. They're only a rough guide to a shift, since a hole makes its atom's basin swell, and the border between two atoms of one element moves easily. So a species' gain of Bader electrons overstates what the hole draws from the slab, most of all where its atom is bonded to the surface. A bond here is a distance within about 0.4 Å of the sum of two covalent radii.", "scale": "The calculation gives only differences, so each functional is made to match one measured line of each element, which no shift depends on: Hf 4f7/2 at 14.2 eV from the Fermi level in hafnium (as given by the X-Ray Data Booklet); Cl 2p3/2 at 207.39 eV in HCl gas (as given by Beach, 1985); C 1s at 290.84 eV in CH4 gas (as given by Wang and Chong, 2025); Mo 3d5/2 at 227.9 eV from the Fermi level in molybdenum (as given by the X-Ray Data Booklet).", "known_errors": "Our lab check was on faces of metals, clean and with atoms or small molecules. r²SCAN missed 19 measured shifts of the substrate's own top atoms by 0.07 eV on average, or 20% of their mean size (RPBE by 0.06 eV and PBEsol by 0.06 eV), and by 0.1 at most, and had the right sign in 15 of the 15 of 0.2 eV or more. It missed 34 binding energies by 0.20 eV on average, or 0.05% (RPBE by 0.26 eV and PBEsol by 0.27 eV), and by 0.7 at most. In a change of those from one species or surface to another it missed by 0.29 eV, or 23% of the changes' mean size. That met our own marks. It had no case like this one, with such a species on this sort of substrate, so these values' errors may be larger. A transition metal's own line in a compound is less sure: r²SCAN missed 6 measured shifts of Ti, Cr, Fe and Co between gases by 0.45 eV on average, or 18% (HSE06 by 0.30 eV). The scale of Hf is set in a metallic crystal, and carries over to other materials less well. On such scales r²SCAN's binding energies of gases were off from measurements by -0.1 to +0.1 eV for Sn, -1.2 to -0.3 eV for Ti, -1.1 to -0.3 eV for Cr, +0.3 to +0.4 eV for Fe and +0.2 to +0.9 eV for Co (at most 0.3%), and no other element was tested. A distance between such a line and another element's has that error too, and shifts between like compounds should be surer. On the molecules by which we chose the PAW files, r²SCAN's shifts differed on average from those of all-electron PySCF, whose whole core relaxes, by 0.04 eV for Hf (2%; 3 molecules; 0.25 eV in the final-state part alone), 0.09 eV for Cl (3%; 7 molecules; 0.03 eV in the final-state part alone), 0.05 eV for C (1%; 10 molecules; 0.03 eV in the final-state part alone) and 0.17 eV for Mo (3%; 4 molecules; 0.04 eV in the final-state part alone). In tests on Al, Cu or Ru, a line moved by 0.02 eV on average and 0.07 at most with the holes twice as far apart, at the same coverage (6 holes, in PBEsol); by 0.01 eV on average and 0.02 at most with a finer k-mesh (6 holes, in PBEsol); by 0.04 eV on average and 0.14 at most with a cutoff of 600 eV and exact projectors (6 holes, in r²SCAN). At the top of a tall species the holes' distance moved one by 0.11 eV. No thicker slab of a metal was tested. No shift of a surface species from a free molecule was checked against measurements, and such a one also has the error of the face's vacuum level. The lines are for this coverage, and include the field of the species in the other cells. In three PBEsol tests outside metals, a quarter of the coverage moved a line by 0.14 to 0.37 eV, or 14 to 27% of the species' change to the vacuum level. A line also depends on its structure: bonds 0.02 Å shorter moved one molecule's Hf 4f by 0.22 eV.", "substrate": {"about": "Its own lines are of a hole in a supercell of 64 atoms of the bulk crystal, at the slab's calculated lattice. The scales' crystals have lattices of their own, so even a pure metal's line can differ a little from the one that sets its scale.", "binding_energy_eV": {"Mo 3d5/2": {"r²SCAN": 227.9, "RPBE": 227.9, "PBEsol": 227.9}}, "clean_face's_work_function_eV": {"r²SCAN": 4.63, "RPBE": 4.45, "PBEsol": 4.74}, "work_function_with_the_species_in_r²SCAN_eV": 2.98}, "lines": [{"line": "Hf 4f7/2", "atom": "Hf1", "which_is": "Hf in HfCp2Cl2, bonded to 10 C and 2 Cl, and to 2 Mo of the surface", "atoms_like_it_with_itself": 1, "bond_lengths_ang": {"C": "2.50 to 2.56", "Cl": [2.69, 2.69], "surface Mo": [3.22, 3.25]}, "height_over_the_clean_face's_outermost_heavy_atom_ang": 3.0, "binding_energy_eV": {"r²SCAN": 16.36, "RPBE": 16.18, "PBEsol": 16.09}, "shifts": [{"from": "free HfCp2Cl2's Hf bonded to 2 Cl and 10 C", "eV": {"r²SCAN": -1.21, "RPBE": -1.32, "PBEsol": -1.12}, "initial-state_part_in_r²SCAN_eV": 1.36, "final-state_part_in_r²SCAN_eV": -2.57}], "in_r²SCAN": {"bader_charge_without_and_with_the_hole_e": [1.91, 1.55], "species'_gain_of_bader_electrons_with_the_hole": 1.09, "correction_for_the_hole's_images_already_included_eV": 0.0}}, {"line": "Cl 2p3/2", "atom": "Cl2", "which_is": "Cl in HfCp2Cl2, bonded to Hf, and to 3 Mo of the surface", "atoms_like_it_with_itself": 2, "bond_lengths_ang": {"Hf": [2.69], "surface Mo": [2.51, 2.68, 2.92]}, "height_over_the_clean_face's_outermost_heavy_atom_ang": 2.1, "binding_energy_eV": {"r²SCAN": 199.89, "RPBE": 199.87, "PBEsol": 199.9}, "shifts": [{"from": "free HfCp2Cl2's Cl bonded to Hf", "eV": {"r²SCAN": 0.32, "RPBE": 0.17, "PBEsol": 0.36}, "initial-state_part_in_r²SCAN_eV": 2.95, "final-state_part_in_r²SCAN_eV": -2.63}], "in_r²SCAN": {"bader_charge_without_and_with_the_hole_e": [-0.72, -0.17], "species'_gain_of_bader_electrons_with_the_hole": 0.59, "range_of_the_like_atoms'_initial-state_shifts_from_this_one_eV": [0.0, 0.09], "correction_for_the_hole's_images_already_included_eV": 0.0}}, {"line": "C 1s", "atom": "C3", "which_is": "C in HfCp2Cl2, bonded to H, 2 C and Hf", "atoms_like_it_with_itself": 10, "bond_lengths_ang": {"H": [1.08], "C": [1.41, 1.42], "Hf": [2.52]}, "height_over_the_clean_face's_outermost_heavy_atom_ang": 4.1, "doubt": "The hole draws much of an electron from the slab, although it lies over 4 Å above the surface. That state may be weak in a spectrum, whose main line would then lie higher.", "binding_energy_eV": {"r²SCAN": 285.16, "RPBE": 285.09, "PBEsol": 285.15}, "shifts": [{"from": "free HfCp2Cl2's C bonded to H, 2 C and Hf", "eV": {"r²SCAN": -0.75, "RPBE": -0.9, "PBEsol": -0.73}, "initial-state_part_in_r²SCAN_eV": 1.3, "final-state_part_in_r²SCAN_eV": -2.05}], "in_r²SCAN": {"bader_charge_without_and_with_the_hole_e": [-0.16, -1.3], "species'_gain_of_bader_electrons_with_the_hole": 0.8, "range_of_the_like_atoms'_initial-state_shifts_from_this_one_eV": [-0.04, 0.1], "correction_for_the_hole's_images_already_included_eV": -0.02}}, {"line": "Mo 3d5/2", "atom": "Mo4", "which_is": "surface Mo bonded to 10 Mo, and to Cl and Hf of the species", "atoms_like_it_with_itself": 2, "bond_lengths_ang": {"Mo": "2.59 to 3.18", "species Cl": [2.51], "species Hf": [3.22]}, "height_over_the_clean_face's_outermost_heavy_atom_ang": 0.0, "binding_energy_eV": {"r²SCAN": 227.77, "RPBE": 227.76, "PBEsol": 227.77}, "shifts": [{"from": "the substrate's own line", "eV": {"r²SCAN": -0.13, "RPBE": -0.13, "PBEsol": -0.13}, "initial-state_part_in_r²SCAN_eV": -0.06, "final-state_part_in_r²SCAN_eV": -0.07}], "in_r²SCAN": {"bader_charge_without_and_with_the_hole_e": [0.03, -0.42], "correction_for_the_hole's_images_already_included_eV": 0.0}}, {"line": "Mo 3d5/2", "atom": "Mo5", "which_is": "surface Mo bonded to 10 Mo, and to Cl of the species", "atoms_like_it_with_itself": 4, "bond_lengths_ang": {"Mo": "2.65 to 3.14", "species Cl": [2.92]}, "height_over_the_clean_face's_outermost_heavy_atom_ang": 0.0, "binding_energy_eV": {"r²SCAN": 227.69, "RPBE": 227.67, "PBEsol": 227.68}, "shifts": [{"from": "the substrate's own line", "eV": {"r²SCAN": -0.21, "RPBE": -0.22, "PBEsol": -0.21}, "initial-state_part_in_r²SCAN_eV": -0.06, "final-state_part_in_r²SCAN_eV": -0.15}], "in_r²SCAN": {"bader_charge_without_and_with_the_hole_e": [0.01, -0.41], "correction_for_the_hole's_images_already_included_eV": 0.0}}], "agreement_of_the_functionals": {"shifts_whose_sign_they_agree_on": 5, "shifts_whose_sign_they_disagree_on": 0, "their_mean_span": "0.12 eV, or 22% of the shifts' mean size"}, "clean_face's_top_atoms'_binding_energies_in_r²SCAN_eV": ["Mo bonded to 10 Mo, 0.0 Å deep: 227.71", "Mo bonded to 14 Mo, 2.1 Å deep: 228.03"], "structure": {"about": "In Å, with z along the outward normal. The atoms with lines are numbered, and the rest of the species and the slab's nearest atoms follow.", "cell_ang": [[10.891, 0.0, 0.0], [-3.63, 10.268, 0.0], [0.0, 0.0, 23.0]], "atoms": ["Hf1 0.00 0.00 0.00", "Cl2 2.36 -0.93 -0.88", "C3 0.41 -2.25 1.06", "Mo4 -1.26 -0.05 -2.97", "Mo5 4.14 -0.02 -3.01", "C -1.51 -1.14 1.64", "C -1.75 -1.83 0.43", "C -0.57 -2.49 0.05", "C -0.18 -1.43 2.04", "H -2.23 -0.53 2.17", "H -2.67 -1.82 -0.14", "H -0.46 -3.23 -0.75", "H 1.41 -2.66 1.08", "H 0.30 -1.09 2.94", "C -0.41 2.33 0.91", "C 0.08 1.54 1.97", "C 1.42 1.19 1.68", "C 1.77 1.79 0.45", "C 0.64 2.48 -0.04", "H -1.39 2.77 0.83", "H -0.48 1.26 2.85", "H 2.07 0.58 2.29", "H 2.73 1.73 -0.04", "H 0.65 3.22 -0.85", "Cl -2.37 0.89 -0.92", "Mo 0.51 2.55 -2.97", "Mo -0.44 -2.58 -2.99", "Mo 1.33 0.01 -2.96", "Mo 3.21 -1.30 -5.14", "Mo 5.03 1.26 -5.14", "Mo -0.42 1.27 -5.14", "Mo -2.28 2.57 -2.99", "Mo 2.35 -2.60 -2.98", "Mo -4.06 0.00 -3.00", "Mo -2.24 -1.30 -5.16", "Mo 3.23 2.56 -3.04", "Mo 5.06 -2.61 -3.01", "Mo -3.16 -2.59 -3.04", "Mo 0.49 -1.30 -5.14", "Mo 5.93 -1.30 -5.15", "Mo 3.21 -5.13 -3.02", "Mo 2.30 1.27 -5.15", "Mo -3.14 5.10 -3.01", "Mo 5.89 2.58 -3.01", "Mo -3.14 1.27 -5.14", "Mo 5.93 -5.14 -3.00", "Mo 5.03 5.11 -3.00"]}, "run_times": ["the ground state of a slab in VASP, in PBEsol and then RPBE and then r²SCAN (87 atoms): 4,058 s on 16 vCPUs (AMD EPYC).", "a core hole of a slab in VASP, in PBEsol and then RPBE and then r²SCAN, 5 runs (87 atoms): 2,905 to 4,199 s each on 16 vCPUs (AMD EPYC, Intel Xeon)."]}